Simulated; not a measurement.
{"formula": "BaCdPuO5", "space_group": "C2/c", "property": "electric field gradients and quadrupole couplings", "method": {"name": "r²SCAN+U (U = 1 eV on Pu)", "program": "dft", "known_error": "In our tests on 74 crystals, none a known magnet or with a U, 83 quadrupole couplings lay typically 10% from the measured ones, but small ones can be far off, and in four salts with nearly degenerate d orbitals Fe's Mössbauer splittings were mostly 1.6 to 3 times too large."}, "notes": ["The gradients are for atoms at rest. Vzz is the tensor's principal value of largest size. A coupling is the size of eQVzz/h, for the isotope's tabulated quadrupole moment Q (Stone, IAEA, INDC(NDS)-0833, 2021). A site's number counts its element's sites in the structure's order.", "Spin–orbit coupling is left out, which can move the gradients at and beside Pu. In our tests it moved some heavy elements' by next to nothing, and Bi's in Bi₂Se₃ by over half.", "The gradients are those of the magnetic state, whose order, uneven filling of the orbitals or slight distortion can give a site a gradient or an asymmetry that the structure's symmetry forbids. Where it makes a site's atoms differ, the largest is given. An NQR line leaves out the hyperfine field of that order, which would split it.", "The remaining notes are on the crystal's structure and ground state.", "With spin–orbit coupling a gap in r²SCAN+U is usually too narrow, so it needn't be nearer the real one than the gap without.", "r²SCAN+U can choose the wrong magnetic order, or give one to a crystal that really has none."], "caution": "Some of these results are doubtful; see the notes after them.", "structure": {"cell": {"a": 7.641, "b": 10.099, "c": 8.22, "beta": 116.87}, "sites": [["Ba", "4e", 0, 0.0681, 0.25], ["Cd", "4e", 0, 0.4547, 0.25], ["Pu", "4c", 0.25, 0.25, 0], ["O", "4e", 0, 0.8002, 0.25], ["O", "8f", 0.0753, 0.2964, 0.1056], ["O", "8f", 0.2331, 0.0517, 0.0758]], "relaxed_in": "r²SCAN+U (U = 1 eV on Pu)", "starting_structure": "a calculated one from the Alexandria database"}, "values": {"sites": {"Ba": {"Vzz_1e21_V_per_m2": 16.2, "asymmetry": 0.08, "isotope": "137Ba", "quadrupole_coupling_size_MHz": 92.3, "highest_NQR_line_MHz": 46.2}, "Cd": {"Vzz_1e21_V_per_m2": 11.4, "asymmetry": 0.89}, "Pu": {"Vzz_1e21_V_per_m2": null}, "O1": {"Vzz_1e21_V_per_m2": 4.01, "asymmetry": 0.67, "Vzz_axis": "at 14° to its shortest bond (to Pu)", "isotope": "17O", "quadrupole_coupling_size_MHz": 2.48, "highest_NQR_line_MHz": 0.693}, "O2": {"Vzz_1e21_V_per_m2": 6.04, "asymmetry": 0.07, "Vzz_axis": "towards a neighbouring Pu", "isotope": "17O", "quadrupole_coupling_size_MHz": 3.74, "highest_NQR_line_MHz": 1.12}, "O3": {"Vzz_1e21_V_per_m2": 4.9, "asymmetry": 0.85, "Vzz_axis": "at 42° to its shortest bond (to Pu)", "isotope": "17O", "quadrupole_coupling_size_MHz": 3.04, "highest_NQR_line_MHz": 0.823}}}, "ground_state": {"method": "r²SCAN+U", "program": "dft", "energy_above_hull_meV_per_atom": 98, "magnetic_order": "antiferromagnetic"}, "notes_on_the_results": {"notes": ["In 10²¹ V/m², Vzz comes out as −32.9 (asymmetry 0.91) at Pu. That isn't given as a value, since the f shell may be partly filled, and this calculation can't be relied on for which of its orbitals are filled.", "By Löwdin's projections, O1's p orbital along the axis of Vzz holds 1.50 electrons, and the two across it 1.63 each on average; O2's p orbital along the axis of Vzz holds 1.51 electrons, and the two across it 1.64 each on average; O3's p orbital along the axis of Vzz holds 1.59 electrons, and the two across it 1.67 each on average. These counts move charge from anions to cations, so they compare only between sites with like neighbours, and to about 0.03 electron. In our tests an imbalance of under 0.2 electron followed the gradient poorly.", "Where the asymmetry is near 1, Vzz's sign and axis say little.", "The remaining notes are on the crystal's structure and ground state.", "The ground state's moments on plutonium are the spins alone, without the orbital moments that spin–orbit coupling brings. The real moments on plutonium, and their order, may be quite different, or they may vanish.", "The electrons with a U may settle in several states, and this is the lowest that a search found in this cell.", "The ground state's band edges weren't searched for again with spin–orbit coupling, so its gap with that may be too wide."]}, "run_times": {"this_property": ["r²SCAN+U single point with electric field gradients (32 atoms, 90 k-points, spin-polarised): 2.1 min on 16 vCPUs (Intel Xeon).", "r²SCAN+U single point (32 atoms, 90 k-points, spin-polarised): 3.0 min on 16 vCPUs (Intel Xeon).", "Together these used 82 vCPU-minutes."]}}